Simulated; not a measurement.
{"formula": "FeAl6", "space_group": "Cmcm", "property": "relaxed structure and formation energy", "method": {"name": "r²SCAN", "program": "dft", "known_error": "On alloys and other crystals with few anions or none in our tests, it missed measured formation enthalpies by 0.05 eV per atom and volumes by 1.5% on average."}, "notes": ["A learned potential took the relaxation's first steps, and DFT finished it. No distortion of lower symmetry was looked for, except any that an order of spins or orbitals brings, so the crystal may be unstable against one.", "The hull is built from a list of measured and predicted phases of these elements, in the same method. Most of those were relaxed by a learned potential and then loosely by DFT, which in a few left the potential's cell as it was.", "In our tests the cohesive energies of 22 transition metals missed by 0.4 eV per atom on average, and a compound carries its elements' errors in proportion.", "The states at the Fermi level are averaged over about 0.1 eV.", "A label such as Al1 counts that element's sites, in the structure's order.", "The formation energy is relative to ferromagnetic bcc Fe and fcc Al.", "Our list of phases has no other structure of this formula, so none was compared.", "r²SCAN puts the magnetic metals Cr, Fe and Co too low in energy beside many of their compounds, so one that has been made can seem unstable, most of all where that element is among its competing phases. In our tests, the formation energies of CoSb, Co₂P, Zr₂Co, HfCo₂, FeGe, FeSi and Cr₃Si lay about 0.1 to 0.2 eV per atom above measured ones, but those of Pt's alloys with Cr or Fe (CrPt₃, FePt, FePt₃ and Fe₃Pt) lay about as far below."], "values": {"formation_energy_eV_per_atom": -0.129, "energy_above_hull_meV_per_atom": 6, "cohesive_energy_eV_per_atom": 3.87, "band_gap_eV": 0.0, "states_at_fermi_level_per_eV_per_atom": 0.33, "unenhanced_sommerfeld_coefficient_mJ_per_K2_per_mol_of_atoms": 0.77, "density_g_per_cm3": 3.52, "volume_Å3_per_atom": 14.66, "magnetic_order": "none", "dimensions_of_bonding": 3, "is_polar": false, "nearest_neighbours_Å": {"Fe–Al": 2.4}, "neighbours": {"Fe": "10 Al at 2.40 to 2.59 Å", "Al1": "2 Fe at 2.55 Å and 9 Al at 2.61 to 2.86 Å", "Al2": "1 Fe at 2.40 Å and 10 Al at 2.55 to 2.95 Å", "Al3": "2 Fe at 2.50 and 2.59 Å and 9 Al at 2.68 to 2.95 Å"}, "lowest_mixture_of_other_formulas": [{"formula": "Fe4Al13", "space_group": "C2/m", "share_of_atoms": 0.607, "formation_energy_eV_per_atom": -0.221, "structure_is_from": "the Materials Project"}, {"formula": "Al", "share_of_atoms": 0.393}], "energy_above_that_mixture_meV_per_atom": 6}, "measured": ["Measured: density 3.407 g/cm³ (X-ray).", "Measured: density 3.45 g/cm³ (orthorhombic)."], "structure": {"cell": {"a": 7.378, "b": 6.392, "c": 8.706}, "sites": [["Fe", "4c", 0, 0.0388, 0.25], ["Al", "8e", 0.1767, 0, 0], ["Al", "8f", 0, 0.353, 0.0988], ["Al", "8g", 0.1819, 0.7088, 0.25]], "relaxed_in": "r²SCAN", "before_relaxation": {"source": "a calculated one from the Materials Project", "space_group": "Cmcm", "cell": {"a": 7.362, "b": 6.394, "c": 8.688}, "sites": [["Fe", "4c", 0, 0.0383, 0.25], ["Al", "8e", 0.1767, 0, 0], ["Al", "8f", 0, 0.3527, 0.0988], ["Al", "8g", 0.1821, 0.7086, 0.25]]}}, "notes_on_the_results": {"notes": ["The relaxed crystal is itself among the listed phases, one from the Materials Project, and the Materials Project or the COD lists a sample in its space group.", "No lower state came from starting with parallel or opposed spins."]}, "run_times": {"relaxation_and_ground_state": ["r²SCAN single point, 8 runs (14 atoms): from 6 s (144 k-points, light settings) to 66 s (144 k-points, spin-polarised, light settings) on 4 vCPUs (AMD EPYC), summing to 4.0 min.", "r²SCAN single point, 9 runs: from 6 s (14 atoms, 500 k-points) to 28 s (28 atoms, 72 k-points, spin-polarised, light settings) on 16 vCPUs, summing to 2.5 min.", "r²SCAN relaxation, 5 runs: from 28 s (14 atoms, 192 k-points, 5 steps) to 2.0 min (14 atoms, 192 k-points, spin-polarised, 6 steps) on 16 vCPUs, summing to 6.1 min.", "r²SCAN single point with band energies (14 atoms, 216 k-points, bands at 215 k-points): 6 s on 16 vCPUs (AMD EPYC).", "Together these used 2.6 vCPU-hours."]}}